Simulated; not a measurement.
{"formula": "MgCd4Se5", "space_group": "I-4", "property": "lattice thermal conductivity", "of": {"temperature_K": 300}, "method": {"name": "the phonons' Boltzmann equation with three-phonon, four-phonon and isotope scattering, and wave-like tunnelling between branches, on forces from r²SCAN+rVV10", "program": "The DFT code, phono3py 4.13 and FourPhonon 1.3, with our own scripts for the force constants", "known_error": "In our test of r²SCAN near 300 K on 44 crystals that are bonded in three dimensions, it lay typically 13% above single crystals' measured values and 50% above polycrystals', and one in ten was off by a factor of 2."}, "notes": ["Mg and Cd are ordered here on sites with like surroundings, over which a real sample may mix them at random. The conductivity is the ordered model's. Scattering by disorder is left out, so the disordered alloy's may be several times lower, above all where it mixes unlike masses.", "The conductivity is a mean over directions, for the perfect lattice as it is at 0 K, whether or not that survives to this temperature.", "The force constants were fitted to the forces in 142 randomly displaced supercells, with Born charges found by perturbation theory with r²SCAN.", "The strongest bonds set the cubic forces' share, which says little of a loosely held atom.", "The carriers' medians are weighted by the heat that each mode carries, and that of the free path needn't be the product of the other two. These medians follow whichever modes still carry the heat, so more scattering can raise them.", "Branches are counted from the lowest at each wavevector.", "The phonons' mesh has 882 wavevectors, and a listed mode's share of the heat is that of all its equivalent wavevectors together. The modes nearest Γ also stand for the longer waves that the mesh misses, so their shares, and those of the lowest frequencies, depend on the mesh. The four-phonon rates are sampled at random, so the lifetime and share of a mode that is scattered mostly that way can be far off.", "Tunnelling between branches is in the conductivity, and is left out of the shares of the heat and of the medians.", "An element's sites are numbered in the order in which the structure lists them.", "Wavevectors q are in the reciprocal axes of the conventional cell.", "The remaining notes are on the crystal's structure and ground state.", "The gap in r²SCAN+rVV10 is typically 20 to 30% too narrow, by our tests."], "structure": {"cell": {"a": 9.589, "c": 6.065}, "sites": [["Mg", "2a", 0, 0, 0], ["Cd", "8g", 0.1003, 0.2984, 0.5008], ["Se", "2c", 0, 0.5, 0.25], ["Se", "8g", 0.0973, 0.8044, 0.757]], "relaxed_in": "r²SCAN+rVV10", "starting_structure": "a calculated one, made by putting other elements into a structure from the Materials Project or the Crystallography Open Database and relaxing it with the learned potential PET-OMat"}, "values": {"conductivity_W_per_m_K": 4.3, "conductivity_by_axis_W_per_m_K": {"a": 4.5, "b": 4.5, "c": 3.8}, "isotopically_pure_conductivity_W_per_m_K": 4.3, "conductivity_in_100_nm_grains_W_per_m_K": 1.8, "conductivity_by_axis_within_one_100_nm_grain_W_per_m_K": {"a": 1.8, "b": 1.8, "c": 1.7}, "frequency_below_which_heat_is_carried_in_100_nm_grains_cm-1": {"50%": 30, "90%": 85}, "percent_of_heat_by_the_lowest_three_branches_in_100_nm_grains": 73, "lattice_thermal_diffusivity_mm2_per_s": 3.0, "isochoric_heat_capacity_MJ_per_m3_K": 1.42, "heat_carriers": {"median_free_path_nm": 190, "median_speed_km_per_s": 2.0, "median_lifetime_ps": 79, "percent_of_heat_capacity_that_carries_half_the_heat": 0.34}, "frequency_below_which_heat_is_carried_cm-1": {"50%": 22, "90%": 47}, "percent_of_heat_by_frequency_cm-1": {"0 to 10": 8, "10 to 20": 34, "20 to 30": 28, "30 to 40": 19, "40 to 50": 3, "50 to 60": 2, "60 to 70": 1, "70 to 80": 1, "over 80": 5}, "percent_of_heat_by_branch": {"1": 30, "2": 33, "3": 25, "4": 1, "5": 1, "6": 1, "7 to 30": 9}, "modes_that_carry_the_most_heat": [{"branch": 3, "at": "q = (1/7, 0, 0)", "equivalent_wavevectors": 4, "frequency_cm-1": 18, "speed_km_per_s": 3.6, "lifetime_ps": 200, "percent_of_heat": 7.0}, {"branch": 3, "at": "q = (1/7, 0, 1/9)", "equivalent_wavevectors": 8, "frequency_cm-1": 30, "speed_km_per_s": 3.7, "lifetime_ps": 77, "percent_of_heat": 5.8}, {"branch": 2, "at": "q = (1/7, 0, 1/9)", "equivalent_wavevectors": 8, "frequency_cm-1": 16, "speed_km_per_s": 2.5, "lifetime_ps": 140, "percent_of_heat": 5.0}, {"branch": 1, "at": "q = (1/7, 0, 0)", "equivalent_wavevectors": 4, "frequency_cm-1": 9, "speed_km_per_s": 2.0, "lifetime_ps": 380, "percent_of_heat": 4.1}, {"branch": 2, "at": "q = (1/7, 1/7, 1/9)", "equivalent_wavevectors": 8, "frequency_cm-1": 17, "speed_km_per_s": 2.4, "lifetime_ps": 130, "percent_of_heat": 3.4}, {"branch": 2, "at": "q = (1/7, 0, 0)", "equivalent_wavevectors": 4, "frequency_cm-1": 10, "speed_km_per_s": 2.0, "lifetime_ps": 300, "percent_of_heat": 3.4}, {"branch": 3, "at": "q = (1/7, 1/7, 0)", "equivalent_wavevectors": 4, "frequency_cm-1": 26, "speed_km_per_s": 3.6, "lifetime_ps": 110, "percent_of_heat": 3.4}, {"branch": 3, "at": "q = (0, 0, 1/9)", "equivalent_wavevectors": 2, "frequency_cm-1": 22, "speed_km_per_s": 3.5, "lifetime_ps": 140, "percent_of_heat": 3.0}], "heat_capacity_weighted_anharmonic_linewidth_percent_of_frequency": 2.1, "cubic_forces_at_classical_thermal_displacements_percent_of_harmonic": 23, "four_phonon_percent_of_heat_carrying_phonons_scattering": 22, "tunnelling_percent_of_conductivity": 3}, "ground_state": {"method": "r²SCAN+rVV10", "program": "dft", "energy_above_hull_meV_per_atom": 6, "magnetic_order": "none"}, "notes_on_the_results": {"notes": ["The conductivity would be 31% higher without four-phonon scattering, and unchanged in the relaxation-time approximation.", "Our own correction for the longest sound waves, which phono3py's mesh samples poorly, gives 17% of the conductivity.", "The grains' walls are taken to scatter every phonon. The conductivity in grains includes 0.11 W/(m K) of tunnelling, which was calculated again with the walls' scattering added to the modes' widths. The values by axis within one grain include tunnelling.", "By the fitted force constants, the lowest optical mode at Γ is 47 cm⁻¹, moving the atoms mostly perpendicular to c, with 73% of its kinetic energy on Cd and 27% on Se (17% on Se2); and the lowest mode of the waves that double the cell, at q = (1/2, 1/2, 0), is 31 cm⁻¹, moving the atoms mostly perpendicular to c, with 64% of its kinetic energy on Cd and 36% on Se (23% on Se2 and 13% on Se1). Under 40 cm⁻¹ the fit can be off by tens of cm⁻¹, and can hide a weak instability. A mode can be low because its atoms are heavy, so these shares needn't show which atom is held most loosely.", "A separate calculation of its harmonic spectrum, by frozen waves, found no imaginary mode at its own wavevectors."]}, "run_times": {"this_property": ["Drawing of randomly displaced supercells: 2 s on 4 vCPUs (AMD EPYC).", "r²SCAN+rVV10 single point, 146 runs: from 10 s (30 atoms, 2×2×2 k-mesh) to 38 s (50 atoms, 12 k-points) on 16 vCPUs (AMD EPYC), summing to 51 min.", "r²SCAN DFPT permittivity and Born charges with their ground state (10 atoms, 96 k-points, 8×8×8 k-mesh for the density and further k-points of its own for the field's response): 1.8 min on 16 vCPUs (AMD EPYC).", "phono3py and FourPhonon, phonon Boltzmann transport with three-phonon scattering and randomly sampled four-phonon processes, after a fit of force constants to given forces (10 atoms, 882 three-phonon q-points): 3.0 min on 16 vCPUs (Intel Xeon).", "Together these used 15 vCPU-hours."]}}